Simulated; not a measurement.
{"formula": "Rb2Bi2(SeO3)3F2", "space_group": "Cm", "property": "point defect", "of": {"defect": "interstitial H"}, "method": {"name": "r²SCAN supercell at one k-point, searched from several starting structures in PBEsol, relaxed in VASP, given its energies by single points in our DFT code, corrected for its size, and set against HSE06's band edges", "program": "VASP 6.6.1 for the supercells' structures, with our DFT code for their energies, our DFT code for the band edges and the permittivity, and pydefect 0.10.1 for the correction", "known_error": "This sort of defect wasn't checked systematically, but donors' levels deeper than 0.1 eV were 0.4 eV from measured ones on average, and anion vacancies' 0.6 eV; formation energies were 0.5 eV off for Schottky and Frenkel pairs, nearly all in halides, and a like calculation of neutral oxygen vacancies was 0.8 eV off. All those tests but the oxygen vacancies' had VASP's energies for the supercells, and not our DFT code's. The cells weren't relaxed again in our DFT code, which would usually change the energies only slightly."}, "notes": ["Charges from +1 to −1 were calculated, in a supercell of 54 atoms whose images lie 9.8 Å apart. There, at one mean-value k-point, away from Γ, VASP relaxed eleven defect structures with PBEsol, and then, with r²SCAN, the best at each charge that the defect held. A relaxation stops, often at its first step in the second functional, once it is predicted to gain under 4 meV more in the first or 8 meV in the second, and that gain is counted. One that runs out of steps may have up to 50 meV left. The size correction (after Kumagai and Oba) uses a static permittivity of 11 to 39 by axis.", "Only its likeliest places were calculated, so a lower one may have been missed. Only the nearest neighbours are listed, so longer bonds may be left out. In such a compound of Bi, HSE06's gap may be too wide as well as too narrow, and the levels' depths err with it. The edges' error also passes into the formation energies of charged states, and of those with a shallow or localised carrier.", "The remaining notes are on the crystal's structure and ground state.", "With spin–orbit coupling a gap in r²SCAN is usually too narrow, so it needn't be nearer the real one than the gap without."], "values": {"host_band_gap_eV": 4.53, "stable_charges": [1, -1], "transition_levels": [{"charges": "+1/-1", "above_valence_band_eV": 2.95, "below_conduction_band_eV": 1.58}], "formation_energy_with_fermi_level_at_valence_band_top_eV": {"+1": -1.29, "0": 2.39, "-1": 4.62}, "formation_energy_with_fermi_level_in_mid_gap_eV": 0.98, "growth_for_these_energies": {"favours_the_defect": "most", "chemical_potentials_from_elements_at_0_K_eV": {"H": -0.85}, "in_equilibrium_with": ["elemental Se", "solid Bi₂O₂(SeO₃) from the Materials Project", "solid RbF·2H₂O (structure by analogy)"]}}, "structure": {"cell": {"a": 13.189, "b": 5.971, "c": 7.719, "beta": 92.91}, "sites": [["Rb", "2a", 0, 0, 0], ["Rb", "2a", 0.4246, 0, 0.3419], ["Bi", "2a", 0.1151, 0, 0.5226], ["Bi", "2a", 0.7115, 0, 0.1821], ["Se", "2a", 0.3088, 0, 0.8973], ["Se", "2a", 0.6117, 0, 0.7498], ["Se", "2a", 0.8432, 0, 0.5623], ["O", "2a", 0.1878, 0, 0.8135], ["O", "2a", 0.5843, 0, 0.9635], ["O", "2a", 0.9415, 0, 0.4246], ["O", "4b", 0.0378, 0.2849, 0.6683], ["O", "4b", 0.2723, 0.2842, 0.4775], ["O", "4b", 0.3092, 0.2237, 0.0357], ["F", "4b", 0.0973, 0.2522, 0.2669]], "relaxed_in": "r²SCAN", "starting_structure": "a measured one from the Crystallography Open Database"}, "ground_state": {"method": "r²SCAN", "program": "our DFT code", "energy_above_hull_meV_per_atom": 0, "magnetic_order": "none"}, "notes_on_the_results": {"notes": ["Aligned by the mean electrostatic potential, HSE06's valence-band top lies 0.51 eV below r²SCAN's, and its conduction-band bottom 0.27 eV above r²SCAN's, whose gap is 3.75 eV with the supercell's settings. These values leave out spin–orbit coupling, which narrows the ground state's gap by 0.69 eV. Unless it is said below, a deep level stays put while those edges move, so its depth changes by that edge's shift.", "The formation energies and levels are from single points in our DFT code with r²SCAN, at the same k-point, on the structures that VASP relaxed: the perfect cell's and the defect's at charges of +1, 0 and −1. The elements' energies are our DFT code's too, as the chemical potentials are. The structures, the spins and the orbitals that decide which states count are VASP's. So are r²SCAN's own gap and band edges above.", "The level (+1/−1) takes more than one electron at once (negative U), and there the charge 0 lies 0.73 eV higher.", "At a charge of +1, it has 1 O at 1.04 Å, and one O atom has moved 1.2 Å towards it. At a charge of −1, it has 1 O at 1.02 Å, and one O atom has moved 1.3 Å towards it.", "From H₂ gas at 1000 K and 1 bar, whatever else that would form, H⁺ costs −1.43 eV with the Fermi level at the valence-band top.", "In r²SCAN the lowest state at a charge of −1 came from the proton's own structure, and lies 0.19 eV below the best from the other starting structures. From +1 to that state the H stays bonded to O, and one Se–O bond lengthens from 1.74 to 2.93 Å.", "H is bonded at −1 as it is at +1, so it isn't a hydride there, and the two electrons are on the host.", "F₂, H₂ and O₂ are taken as no richer than at 1000 K and 1 bar, and all else is at 0 K. Steam and hydrogen's other gaseous compounds are counted only as solids at 0 K, so in a crystal that hydrogen reduces easily the true formation energy is higher. With the Fermi level less than 1.29 eV above the valence-band top its energy is below zero, so it would form until it had pushed the Fermi level back.", "The remaining notes are on the crystal's structure and ground state.", "Without spin–orbit coupling, a wide gap in r²SCAN of an oxide of Bi is typically within about 10% of the measured edge of absorption."]}, "run_times": {"this_property": ["Our DFT code, r²SCAN single point, 5 runs: from 12 s (55 atoms, 1 k-point, charged cell) to 46 s (55 atoms, 1 k-point, spin-polarised) on 4 vCPUs, summing to 1.7 min.", "Our DFT code, HSE06 single point with band energies (18 atoms, 30 k-points, bands at 3 k-points): 82 s on 16 vCPUs (AMD EPYC).", "Our DFT code, r²SCAN single point with band energies (18 atoms, 75 k-points, bands at 4 k-points): 53 s on 4 vCPUs (Intel Xeon).", "Our DFT code, r²SCAN DFPT Γ-point phonons, permittivity and Born charges with their ground state (18 atoms, 36 k-points, further k-points of its own for the field's response): 70 s on 16 vCPUs (AMD EPYC).", "pydefect, finite-size charge corrections, 12 runs: 2 to 3 s each on 4 vCPUs, summing to 28 s.", "Its runs, timed or not, include those on the perfect crystal, and any on an element, but not those behind its hull of competing phases."]}}